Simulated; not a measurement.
{"formula": "LiSbF4", "space_group": "P2_13", "property": "piezoelectric response", "method": {"name": "r²SCAN, from the Berry phases and stresses of strained cells, the Born charges and the vibrations at Γ, at 0 K", "program": "dft", "known_error": "In our tests of r²SCAN on three crystals like wurtzite, d₃₃ was 2 to 20% from the measured one, and a soft crystal's coefficients, or those whose electrons' and atoms' parts largely cancel, can be much further off."}, "notes": ["The coefficients are the independent ones of one domain, in Voigt's notation, with x along a and y in the plane of a and b. e is for a held strain, and d for a free crystal. Both change sign in the inverted crystal.", "The values leave out spin–orbit coupling.", "The remaining notes are on the crystal's structure and ground state.", "The gap of a halide in r²SCAN is typically 25 to 35% too narrow, by our tests."], "caution": "The crystal's structure or ground state is in some doubt; see the notes after the results.", "structure": {"cell": {"a": 6.845}, "sites": [["Li", "4a", 0.0837, 0.0837, 0.0837], ["Sb", "4a", 0.3999, 0.3999, 0.3999], ["F", "4a", 0.928, 0.928, 0.928], ["F", "12b", 0.039, 0.6252, 0.1806]], "relaxed_in": "r²SCAN", "starting_structure": "a calculated one from the Materials Project"}, "values": {"largest_longitudinal_e_C_per_m2": null, "largest_longitudinal_d_pC_per_N": null, "largest_shear_d_pC_per_N": null, "size_of_hydrostatic_d_pC_per_N": null, "largest_longitudinal_g_mV_m_per_N": null, "largest_thickness_coupling_k2_percent": null, "largest_shear_thickness_coupling_k2_percent": null, "largest_clamped_film_e31f_C_per_m2": null, "largest_harvesting_figure_GPa": null, "e_C_per_m2": null, "d_pC_per_N": null}, "ground_state": {"method": "r²SCAN", "program": "dft", "energy_above_hull_meV_per_atom": 0, "magnetic_order": "none"}, "notes_on_the_results": {"notes": ["No reliable coefficients were found. With the atoms free, the lowest eigenvalue of the elastic constants, which counts a shear's constant twice, is −75.5 GPa, and still −49.9 GPa with the vibrations and strains stiffened by their likely error, so in this method the structure is mechanically unstable. The lowest eigenvalue belongs to a strain in the proportions ε₁ = ε₂ = −0.5, ε₃ = 1, with x along a and y in the plane of a and b. What the strained cells gave in r²SCAN follows. Those numbers are for a cell that is held in this shape, and don't count as results. Elastic constants, with the atoms free and no field: C₁₁ = −13.6, C₁₂ = 61.9 and C₄₄ = 15.7 GPa. Piezoelectric stress coefficient: e₁₄ = −1.04 C/m².", "The remaining notes are on the crystal's structure and ground state.", "Learned potentials relaxed some other structures of this formula and put them higher, and DFT didn't calculate them, so one may still be lower."]}, "run_times": {"this_property": ["r²SCAN DFPT Γ-point phonons, permittivity and Born charges with their ground state (24 atoms, 32 k-points, further k-points of its own for the field's response): 36 s on 16 vCPUs (AMD EPYC).", "r²SCAN single point with Berry-phase polarisation, 3 runs (24 atoms, 4×4×4 k-mesh): 13 to 30 s each on 4 vCPUs, summing to 72 s.", "Together these used 14 vCPU-minutes."]}}